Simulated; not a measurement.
{"formula": "NaNdS2", "space_group": "R-3m", "property": "large polarons", "method": {"name": "r²SCAN, by Fröhlich's model and Feynman's solution of it, from the band masses, the Born charges and the vibrations at Γ", "program": "our DFT code", "known_error": "In our tests on six simple semiconductors and halides, the electrons' coupling lay within 20% of the value that follows from measurements in five (listed by Devreese, arXiv:cond-mat/0004497) and was half of it in CuCl (whose measured phonon we took from memory), and holes, edges of d or f bands and compounds of Pb, Bi or Po weren't tested; none of those tests used our PAW files with 4f in the core."}, "notes": ["With 4f held in the core, the band edges are those of the other electrons, and the real crystal may have a 4f level between them.", "Masses are in electron masses, at the polar phonons' energy from each band edge, and α is the Fröhlich coupling. The model leaves out short-range forces, which can trap a carrier whatever its α.", "Here k is in the reciprocal vectors of the cell that is given.", "The remaining notes are on the crystal's structure and ground state.", "Nd is calculated as trivalent, with its 4f electrons held in the core, so their moment and levels are left out. Its PAW file is pslibrary's, regenerated with an added f projector that was set by agreement with VASP.", "The gap in r²SCAN is usually too narrow, but the 4f levels that are left out, above all Pr's and Tb's, can really lie inside a wide gap, and make the real one narrower still."], "caution": "The crystal's structure or ground state is in some doubt; see the notes after the results.", "structure": {"cell": {"a": 4.123, "c": 19.941}, "sites": [["Na", "3a", 0, 0, 0], ["Nd", "3b", 0, 0, 0.5], ["S", "6c", 0, 0, 0.2452]], "relaxed_in": "r²SCAN", "starting_structure": "a calculated one from the Materials Project"}, "values": {"electron_frohlich_coupling": 1.95, "electron_polaron_binding_meV": 73, "electron_polaron_mass_m_e": 0.82, "hole_frohlich_coupling": null, "hole_polaron_binding_meV": null, "hole_polaron_mass_m_e": null, "mean_longitudinal_polar_phonon_meV": 37}, "ground_state": {"method": "r²SCAN", "program": "our DFT code", "energy_above_hull_meV_per_atom": 0, "magnetic_order_without_4f_moments": "none"}, "notes_on_the_results": {"notes": ["ε∞ is 4.93 and ε₀ is 14.1, and 1/ε∞ − 1/ε₀, as a mean over directions, is 0.132. The longitudinal polar modes that screen most lie at about 37 meV.", "Electrons, at the zone-boundary point k = (0, 0.5, 1): the conductivity mass is 0.54, and α uses ⟨√m⟩² = 0.59. Summed over the polar modes, α is 1.95, and with a mean phonon of 37 meV the length √(ħ/2mω) is 13.3 Å. The polaron is bound by 73.1 meV, and its mass is 0.82. With the band's anisotropy, the coupling adds to the polaron's mass, to first order, as α = 2.18 would in a round band. By direction and band, the masses run from about 0.34 to 1.6 or more, so one mass stands for them only roughly.", "Holes, at a point near k = (0.05, 0.07, 0.06): the conductivity mass is 1.4, and α uses ⟨√m⟩² = 1.7. Summed over the polar modes, α is 3.29, and with a mean phonon of 37 meV the length √(ħ/2mω) is 7.8 Å. The polaron is bound by 127 meV, and its mass is 3.6. With the band's anisotropy, the coupling adds to the polaron's mass, to first order, as α = 4.27 would in a round band. By direction and band, the masses run from about 0.63 to 5.8 or more, so one mass stands for them only roughly. None of these numbers for the holes counts as a value, since in r²SCAN another valley, or a flat stretch of the band, lies within 0.05 eV of their edge, and the model leaves that out.", "Each band within 0.12 eV of an edge is calculated out to 0.4 Å⁻¹ from it, and interpolated smoothly between the calculated directions. The conductivity mass is from the carriers' mean squared speed in those bands, by Boltzmann's weights. Their kT is set to two fifths of the phonons' energy, so that a parabolic band's current would be carried at that energy.", "For the coupling and the range of masses, a band is taken as a parabola in each direction, which understates α and the polaron's mass where it flattens further out. Where it doesn't reach the phonons' energy, the parabola is fitted where it comes nearest to that, and is rough. In the coupling, a split-off band counts by its Boltzmann factor at 300 K, or is left out if it's over 0.04 eV away and flat in some direction. A polaron's mass is the conductivity mass times the factor that Feynman's whole solution gives for the ellipsoid that best fits its band.", "The remaining notes are on the crystal's structure and ground state.", "Only estimates put some other structures of this formula higher, so one may still be lower. They rest partly on a stored DFT result in VASP's r²SCAN, shifted by a fit to the scale of our DFT code's r²SCAN, and partly on a structure that a learned potential relaxed, and DFT didn't."]}, "run_times": {"this_property": ["Our DFT code, r²SCAN DFPT Γ-point phonons, permittivity and Born charges with their ground state (4 atoms, 108 k-points, 256-point k-mesh for the field's response in a reduced basis, 400-point k-mesh for the sum of the electric susceptibility): 1.7 min on 4 vCPUs (AMD EPYC).", "Our DFT code, r²SCAN single point with band energies, 3 runs (4 atoms, 108 k-points): from 5 s (bands at 98 k-points) to 7 s (bands at 393 k-points) on 4 vCPUs (AMD EPYC), summing to 17 s.", "Together these used 7.9 vCPU-minutes."]}}